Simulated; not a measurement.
{"formula": "NaY2OsO6", "space_group": "P2_1/c", "property": "orbital make-up of the electronic states", "method": {"name": "r²SCAN, with Löwdin's projections of the states", "program": "our DFT code", "known_error": "In our tests on 61 crystals, our DFT code and VASP agreed within 0.05 eV on a centre and 1 point on a share nine times in ten, but another choice of orbitals often changes a share by 10 to 60% of itself, and typically moves a centre by 0.1 eV, or by 0.3 for an early metal's d and 0.7 for a metal's p."}, "notes": ["Our DFT code projects the states on free atoms' orbitals, made orthogonal by Löwdin's method, and our own script averages over energy, so counts and shares are approximate.", "A shell's centre is the mean energy of the middle 80% of its filled states, over all its element's atoms, and its marks are the means around their 10% and 90% points. Its count includes its share of the bonds, so a formally empty shell has one too.", "What a shell has below the lowest energy that is counted, as in the 2s bands of N, O and F, is left out, so its count can be short.", "Energies are from the valence-band top, and states are counted down to −12 eV. A shell may have gaps between its marks, so its centre is a mean and needn't be a level. Weight in a distant band can pull a mark far out, and the centre too.", "The shares of the highest filled and the lowest empty state are means over any states that are degenerate with them. Those within 0.3 eV can differ, since a flatter band nearby can outweigh that state.", "The rest of the states lies in shells that aren't named, such as most elements' outer s, or in no orbital, as between the atoms. Most metals' empty p shells aren't projected on, so their neighbours' counts and shares take in part of that weight.", "The d shell of Y is wide enough to take in part of the neighbours' states, so its weight in the filled states can be too high.", "These states are calculated without spin–orbit coupling, which would split Os 5d.", "The remaining notes are on the crystal's structure and ground state.", "With spin–orbit coupling a gap in r²SCAN is usually too narrow, so it needn't be nearer the real one than the gap without.", "The magnetic orders were compared without spin–orbit coupling, which is strong on Os, and can change which is lowest.", "r²SCAN can choose the wrong magnetic order, or give one to a crystal that really has none."], "caution": "The crystal's structure or ground state is in some doubt; see the notes after the results.", "values": {"filled_shells": {"Y 4d": {"electrons_per_atom": 1.2, "centre_eV": -3.97, "lower_mark_eV": -6.1, "upper_mark_eV": -1.9}, "Os 5d": {"electrons_per_atom": 5.2, "centre_eV": -4.38, "lower_mark_eV": -6.4, "upper_mark_eV": -0.2}, "O 2p": {"electrons_per_atom": 5.0, "centre_eV": -3.46, "lower_mark_eV": -5.9, "upper_mark_eV": -1.7}}, "shares_within_0.3_eV_of_the_valence_band_top_percent": {"Os 5d": 48, "O 2p": 46, "Y 4d": 4, "the rest": 3}, "shares_within_0.3_eV_of_the_conduction_band_bottom_percent": {"Os 5d": 65, "O 2p": 28, "Y 4d": 5, "the rest": 3}, "shares_of_the_highest_filled_state_percent": {"O 2p": 49, "Os 5d": 45, "Y 4d": 4, "the rest": 2}, "shares_of_the_lowest_empty_state_percent": {"Os 5d": 67, "O 2p": 24, "Y 4d": 4, "the rest": 4}}, "structure": {"cell": {"a": 5.385, "b": 5.783, "c": 9.411, "beta": 123.13}, "sites": [["Na", "2a", 0, 0, 0], ["Y", "4e", 0.216, 0.0711, 0.7413], ["Os", "2d", 0.5, 0, 0.5], ["O", "4e", 0.1468, 0.1733, 0.4451], ["O", "4e", 0.2523, 0.7181, 0.4145], ["O", "4e", 0.4127, 0.0707, 0.2723]], "relaxed_in": "r²SCAN", "starting_structure": "a calculated one from the Open Quantum Materials Database"}, "ground_state": {"method": "r²SCAN", "program": "our DFT code", "energy_above_hull_meV_per_atom": 14, "magnetic_order": "antiferromagnetic"}, "notes_on_the_results": {"notes": ["The remaining notes are on the crystal's structure and ground state.", "Without a U, the gap in r²SCAN of a compound with moments on an open d shell can be several times too narrow."]}, "run_times": {"this_property": ["Our DFT code, r²SCAN single point with density of states (20 atoms, 100 k-points, 770-point k-mesh for the density of states, spin-polarised): 2.6 min on 16 vCPUs (Intel Xeon)."]}}